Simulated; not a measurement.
{"material": "amorphous Si₃₂As₂₄Se₄₄", "nominal_atomic_percent": {"As": 24.0, "Se": 44.0, "Si": 32.0}, "how_its_cells_were_made": "A learned potential (a NEP) cooled 6 melts of about 100 atoms (starting temperature 1200 K) at 0.7 K/ps, under 0.3 GPa, and another, PET-MAD, annealed them. VASP, in r²SCAN+rVV10 without spin, then relaxed each glass's atoms and volume at 0 K. The melts were cooled under a load, which was chosen to bring six trial glasses near their measured densities. So fast a quench leaves more disorder than a real glass has, and the composition may really crystallise or unmix.", "cell": "Number 3 of 6. One cell's values scatter about the glass's.", "atoms_in_the_cell": {"As": 24, "Se": 44, "Si": 32}, "structure": {"method": "A learned potential's quench, last relaxed in r²SCAN+rVV10 by our DFT code.", "cubic_cell_side_angstrom": 14.238, "positions_angstrom": {"As": [[4.73, 3.97, 3.44], [6.57, 5.42, 2.55], [4.57, 11.88, 6.19], [7.34, 10.52, 4.72], [5.38, 11.54, 8.72], [5.66, 4.04, 10.82], [4.95, 1.62, 5.98], [0.6, 10.61, 7.63], [4.47, 2.14, 12.01], [12.64, 11.16, 8.63], [7.07, 1.71, 8.98], [9.44, 11.68, 9.0], [5.92, 7.29, 3.98], [3.73, 5.3, 14.13], [7.89, 9.07, 6.72], [4.92, 2.02, 1.92], [4.89, 0.71, 8.27], [11.75, 9.73, 0.58], [3.07, 3.67, 1.66], [4.93, 9.06, 1.07], [8.46, 9.29, 1.12], [10.25, 12.64, 5.45], [8.34, 12.54, 7.0], [9.82, 10.41, 4.39]], "Se": [[11.43, 8.27, 7.29], [8.46, 1.81, 5.43], [6.87, 13.4, 3.32], [10.47, 10.44, 12.82], [10.94, 2.51, 0.0], [0.84, 11.45, 13.46], [2.13, 8.88, 4.09], [1.01, 5.29, 3.84], [9.39, 6.14, 4.9], [1.25, 7.82, 0.88], [6.92, 7.01, 13.22], [12.66, 4.94, 6.38], [10.18, 0.59, 2.55], [0.55, 1.58, 13.72], [11.99, 13.48, 14.15], [2.06, 11.98, 8.95], [9.91, 6.15, 0.78], [5.93, 0.3, 12.39], [9.47, 4.95, 8.24], [2.86, 5.91, 8.69], [1.66, 0.85, 4.01], [10.74, 1.04, 8.06], [9.68, 7.97, 10.54], [6.9, 10.6, 11.83], [1.66, 2.69, 7.2], [7.32, 3.42, 14.23], [9.22, 4.32, 11.6], [14.16, 11.75, 2.58], [9.61, 0.35, 11.51], [12.83, 13.1, 10.02], [12.79, 2.54, 11.05], [13.2, 9.53, 10.33], [12.7, 7.65, 3.5], [1.62, 4.38, 11.49], [11.73, 3.91, 3.17], [13.36, 5.03, 14.05], [4.1, 8.59, 6.87], [1.82, 0.7, 10.29], [12.5, 5.93, 10.15], [6.05, 7.79, 9.69], [3.4, 13.15, 1.2], [0.7, 12.2, 5.8], [8.11, 13.07, 0.08], [6.16, 5.33, 6.86]], "Si": [[8.59, 0.66, 7.42], [10.73, 6.12, 6.76], [12.95, 2.9, 13.29], [8.43, 5.31, 13.51], [13.18, 11.63, 0.51], [7.4, 6.97, 5.75], [6.7, 9.16, 2.77], [8.86, 14.13, 4.23], [1.81, 11.46, 1.32], [2.65, 0.99, 6.09], [7.37, 12.08, 10.07], [10.62, 13.67, 9.68], [4.83, 6.78, 8.04], [5.37, 3.98, 13.15], [10.1, 10.78, 2.02], [2.54, 12.97, 6.92], [5.94, 9.36, 8.01], [7.45, 0.1, 10.7], [13.0, 5.49, 4.2], [5.16, 13.77, 4.85], [3.41, 4.18, 10.08], [2.7, 9.3, 1.9], [10.22, 5.8, 10.22], [11.48, 4.49, 0.98], [0.71, 7.42, 3.07], [5.46, 6.66, 0.81], [3.68, 0.23, 3.08], [0.78, 2.26, 11.54], [8.37, 10.91, 13.6], [10.11, 12.99, 1.17], [3.04, 2.16, 8.97], [11.75, 7.99, 9.55]]}}, "density": {"method": "The volume that VASP's r²SCAN+rVV10 gave after the learned potential's quench.", "known_error": "It was about 4% under the measured density in 32 chalcogenide glasses and films.", "g_per_cm3": 3.55}, "thermal_conductivity": {"method": "Calculated by the harmonic theory of Allen and Feldman, in r²SCAN+rVV10 without spin, by our plane-wave PAW DFT code. That relaxed the cell's atoms again at its volume, to 0.003 eV/Å, and found its force constants by perturbation theory, at 300 eV and Γ. They were interpolated to 4×4×4 wavevectors, with the long-ranged forces of the Born charges. A mode's diffusivity sums its couplings to the others by the heat flux, and we gave that sum's delta function a Gaussian's standard deviation of 0.53 meV, which is four spacings of the lower half of the modes. The modes have Bose–Einstein statistics, and the structure is frozen at every temperature. Anharmonicity, the long free paths of sound waves, any electrons' heat and a film's interfaces are left out.", "known_error": "It usually reads low, and it failed its check on changes. For about 35 chalcogenide glasses and films at room temperature, it gave a median of about 0.75 of the measured value, and 0.6 to 1.15 for eight in ten. Most bulk selenides read about 0.7, as did Ge₂Sb₂Te₅, the best-measured film, while one laboratory's films and two Te-rich glasses mostly read high. It followed the changes among bulk Ge–Ga–Se glasses, but among like tellurides it did worse than assuming none. Other temperatures are unchecked, and many such glasses soften or crystallise below 600 K.", "at_300_k_w_per_m_k": 0.165, "along_x_y_and_z_at_300_k_w_per_m_k": [0.173, 0.135, 0.187], "by_temperature_w_per_m_k": {"100 K": 0.134, "150 K": 0.148, "200 K": 0.157, "250 K": 0.162, "300 K": 0.165, "400 K": 0.169, "500 K": 0.171, "600 K": 0.172}}, "dielectric_response": {"method": "Perturbation theory in r²SCAN+rVV10 by our DFT code, on one shifted k-point, with the ions' part from the harmonic modes at Γ. One soft mode can dominate that part in a cell.", "known_error": "These weren't checked against measurements, and defect levels in a quenched cell's gap can inflate them. In 99 chalcogenide cells the electronic constant was a median 6% above that of a method in VASP, and the static one 9%.", "electronic_dielectric_constant": 6.26, "static_dielectric_constant": 7.66, "mean_born_charges_e": {"As": -0.18, "Se": -1.27, "Si": 1.88}}, "run_times": ["r²SCAN+rVV10 relaxation, perturbation theory with a field and Allen–Feldman sums in our DFT code (100 atoms): 838 s on 16 vCPUs (AMD EPYC)."]}